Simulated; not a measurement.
{"formula": "Sc4N2Se3", "space_group": "C2/m", "property": "large polarons", "method": {"name": "r²SCAN, by Fröhlich's model and Feynman's solution of it, from the band masses, the Born charges and the vibrations at Γ", "program": "dft", "known_error": "In our tests on six simple semiconductors and halides, the electrons' coupling lay within 20% of the value that follows from measurements in five (listed by Devreese, arXiv:cond-mat/0004497) and was half of it in CuCl (whose measured phonon we took from memory), and holes, edges of d or f bands and compounds of Pb, Bi or Po weren't tested."}, "notes": ["Spin–orbit coupling is left out. Where an edge is made of the levels of Se, other than s levels, it can change that carrier's mass severalfold, and the other values change with the mass.", "Masses are in electron masses, at the polar phonons' energy from each band edge, and α is the Fröhlich coupling. The model leaves out short-range forces, which can trap a carrier whatever its α.", "Here k is in the reciprocal vectors of the cell that is given.", "The remaining notes are on the crystal's structure and ground state.", "The gap in r²SCAN is typically 20 to 30% too narrow, by our tests."], "values": {"electron_frohlich_coupling": 1.42, "electron_polaron_binding_meV": 67, "electron_polaron_mass_m_e": 1.3, "hole_frohlich_coupling": null, "hole_polaron_binding_meV": null, "hole_polaron_mass_m_e": null, "mean_longitudinal_polar_phonon_meV": 47}, "structure": {"cell": {"a": 12.526, "b": 3.687, "c": 9.537, "beta": 128.78}, "sites": [["Sc", "4i", 0.236, 0, 0.3588], ["Sc", "4i", 0.4454, 0, 0.1599], ["N", "4i", 0.3553, 0, 0.6334], ["Se", "2a", 0, 0, 0], ["Se", "4i", 0.1687, 0, 0.7712]], "relaxed_in": "r²SCAN", "starting_structure": "a guess, made by putting other elements into another crystal's structure, and relaxing or resizing it with learned potentials"}, "ground_state": {"method": "r²SCAN", "program": "dft", "energy_above_hull_meV_per_atom": 75, "magnetic_order": "none"}, "notes_on_the_results": {"notes": ["ε∞ is 7.61 and ε₀ is 19.0, and 1/ε∞ − 1/ε₀, as a mean over directions, is 0.0787. The longitudinal polar modes that screen most lie between 18 and 92 meV. One mean stands for them only roughly.", "Electrons, at a point near k = (0.68, 0, −0.8): the conductivity mass is 0.97, and α uses ⟨√m⟩² = 0.98. Summed over the polar modes, α is 1.42, and with a mean phonon of 46 meV the length √(ħ/2mω) is 9.2 Å. The polaron is bound by 67.0 meV, and its mass is 1.3. With the band's anisotropy, the coupling adds to the polaron's mass, to first order, as α = 1.70 would in a round band. By direction and band, the masses run from about 0.45 to 4.0 or more, so one mass stands for them only roughly.", "Holes, at the zone-boundary point k = (1, 0, −0.5): the conductivity mass is 0.80, and α uses ⟨√m⟩² = 1.2. Summed over the polar modes, α is 1.49, and with a mean phonon of 47 meV the length √(ħ/2mω) is 8.4 Å. The polaron is bound by 71.0 meV, and its mass is 1.3. With the band's anisotropy, the coupling adds to the polaron's mass, to first order, as α = 2.40 would in a round band. By direction and band, the masses run from about 0.33 to 8.9 or more, so one mass stands for them only roughly. None of these numbers for the holes counts as a value, since in r²SCAN another valley at Γ, or a flat stretch of the band, lies within 0.05 eV of their edge, and the model leaves that out.", "Each band within 0.12 eV of an edge is calculated out to 0.4 Å⁻¹ from it, and interpolated smoothly between the calculated directions. The conductivity mass is from the carriers' mean squared speed in those bands, by Boltzmann's weights. Their kT is set to two fifths of the phonons' energy, so that a parabolic band's current would be carried at that energy.", "For the coupling and the range of masses, a band is taken as a parabola in each direction, which understates α and the polaron's mass where it flattens further out. Where it doesn't reach the phonons' energy, the parabola is fitted where it comes nearest to that, and is rough. In the coupling, a split-off band counts by its Boltzmann factor at 300 K, or is left out if it's over 0.04 eV away and flat in some direction. A polaron's mass is the conductivity mass times the factor that Feynman's whole solution gives for the ellipsoid that best fits its band."]}, "run_times": {"this_property": ["r²SCAN DFPT Γ-point phonons, permittivity and Born charges with their ground state (9 atoms, 108 k-points, further k-points of its own for the field's response): 69 s on 16 vCPUs (Intel Xeon).", "r²SCAN single point with band energies (9 atoms, 48 k-points, bands at 196 k-points): 20 s on 16 vCPUs (Intel Xeon).", "r²SCAN single point with band energies, 3 runs (9 atoms, 48 k-points): from 8 s (bands at 5 k-points) to 20 s (bands at 105 k-points) on 4 vCPUs (Intel Xeon), summing to 38 s.", "Together these used 26 vCPU-minutes."]}}